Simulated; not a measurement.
{"formula": "TiVS3", "space_group": "R-3", "property": "magnetic ordering temperature, exchange couplings and magnons", "method": {"name": "r²SCAN linear response, with a classical Monte Carlo", "program": "The DFT code and UppASD 6.0.2", "known_error": "On insulators it came within a fifth of the measured ordering temperature for 10 of 16 in our first test, but within a quarter for only 3 of 11 in a second, where it gave 0.5 to 5 times the measured one."}, "notes": ["The spins are turned slightly, with all the electrons free to relax, and the energy is mapped on E = −Σ J e·e over pairs of unit vectors, so a positive J favours parallel spins.", "The magnons are from linear spin-wave theory without anisotropy.", "The response is on a k-mesh of 96 points, with 212 empty bands and a smearing of 0.05 eV.", "The Curie–Weiss temperature is much rougher than an ordering temperature, and can have the wrong sign where couplings compete.", "A coupling's neighbours are the number of such pairs that an atom of its first site has, on average.", "With the same couplings, quantum spins S would have mean-field and Curie–Weiss temperatures (S + 1)/S times as large as these classical ones.", "The remaining notes are on the crystal's structure and ground state.", "r²SCAN can choose the wrong magnetic order, or give one to a crystal that really has none."], "caution": "Some of these results are doubtful; see the notes after them.", "structure": {"cell": {"a": 6.048, "c": 16.766}, "sites": [["Ti", "6c", 0, 0, 0.1651], ["V", "6c", 0, 0, 0.3384], ["S", "18f", 0.0039, 0.327, 0.7503]], "relaxed_in": "r²SCAN", "starting_structure": "a calculated one from the Alexandria database"}, "values": {"neel_temperature_K": 313, "mean_field_temperature_K": 538, "curie_weiss_temperature_K": -490, "model_keeps_the_order": true, "magnon_bandwidth_meV": 116, "fastest_magnon_speed_km_per_s": 41, "slowest_magnon_speed_km_per_s": 26, "mean_spins_with_what_they_induce_μB": {"V": 2.47}, "chief_couplings": [{"pair": "V–V", "distance_Å": 3.5, "neighbours": 3, "spins": "opposed", "J_meV": -43.1}, {"pair": "V–V", "distance_Å": 5.42, "neighbours": 1, "spins": "parallel", "J_meV": 2.6}, {"pair": "V–V", "distance_Å": 6.73, "neighbours": 3, "spins": "parallel", "J_meV": 1.4}]}, "ground_state": {"method": "r²SCAN", "program": "dft", "energy_above_hull_meV_per_atom": 39, "magnetic_order": "antiferromagnetic"}, "notes_on_the_results": {"notes": ["In this calculation it is an insulator, with a gap of 0.20 eV. That is judged on a k-mesh, between whose points so narrow a gap may close.", "All of one atom's couplings add up to: V +139 meV. In such a sum each counts as positive where it favours this order. The model fades them out between 7 and 14 Å, and each sum is of the faded ones, though the chief couplings are given whole. In the model, parallel spins lie 133 meV per spin above this order, with the structure held.", "In the model this order is stable against every small turn, so no spiral, canting or other order lies lower.", "The remaining notes are on the crystal's structure and ground state.", "The crystal's relaxation began in space group P-1 with 10 atoms in the primitive cell, and ended within 0.03 Å of the higher symmetry of space group R-3.", "Calculated moments can open a gap as narrow as this crystal's in one that is really a metal, as r²SCAN's do in TaSe₂, though a real gap may also be wider."]}, "run_times": {"this_property": ["r²SCAN single point (20 atoms, 60 k-points, spin-polarised, light settings): 7 s on 16 vCPUs (Intel Xeon).", "r²SCAN single point with exchange couplings (20 atoms, 96 k-points, spin-polarised): 12 min on 16 vCPUs (AMD EPYC).", "UppASD, classical Heisenberg Monte Carlo temperature scan with the model's ground state and spin waves (4 spins and 274 couplings per cell, supercells of some thousands of spins): 19 s on 16 vCPUs (AMD EPYC).", "Together these used 3.2 vCPU-hours."]}}